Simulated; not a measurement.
{"formula": "Ti6MoCo", "space_group": "I4/mmm", "property": "altermagnetism and spin splitting", "method": {"name": "r²SCAN", "program": "dft", "known_error": "Its classing of a given order agreed with a second analysis for all 137 antiferromagnets in our tests, so it is as sure as the calculated order and structure."}, "notes": ["The remaining notes are on the crystal's structure and ground state.", "r²SCAN puts the magnetic metals Cr, Fe and Co too low in energy beside many of their compounds, so one that has been made can seem unstable, most of all where that element is among its competing phases.", "r²SCAN can give a metal moments that are too large, or that the real one lacks, and can choose the wrong order."], "values": {"is_altermagnet": false, "largest_spin_moment_within_a_sphere_μB": 1.24}, "structure": {"cell": {"a": 4.364, "c": 13.447}, "sites": [["Ti", "4e", 0, 0, 0.2503], ["Ti", "8g", 0, 0.5, 0.1105], ["Mo", "2a", 0, 0, 0], ["Co", "2b", 0, 0, 0.5]], "relaxed_in": "r²SCAN", "starting_structure": "a calculated one from the Alexandria database"}, "ground_state": {"method": "r²SCAN", "program": "dft", "energy_above_hull_meV_per_atom": 64, "magnetic_order": "antiferromagnetic"}, "notes_on_the_results": {"notes": ["In the calculated order, spins are opposed in all of the Ti1–Ti1 pairs at 3.09 Å and in none of the Co–Ti1 pairs at 3.36 Å. An element's sites are numbered as they come in the structure. The real crystal's pattern can be another.", "It isn't an altermagnet, since a translation takes one spin's atoms to the other's, which makes the two spins' bands the same at every k-point. None of the orders that were searched is one."]}}